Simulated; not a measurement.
{"formula": "Mg4ZrN4", "space_group": "P-1", "property": "spin–orbit splittings at the band edges", "method": {"name": "r²SCAN with spin–orbit coupling", "program": "dft", "known_error": "In our tests on 11 semiconductors with no atom heavier than tellurium, r²SCAN's split-off energies were typically 5% under the measured ones (in Carrier and Wei, arXiv:cond-mat/0403409), while its gaps are usually too narrow, and its spin splittings have had only one test against measurement (Sakano et al., arXiv:1205.3005)."}, "notes": ["The bands, and so the gap, were made self-consistent with spin–orbit coupling, with no atom moved.", "The crystal has an inversion, which with time reversal keeps every level twofold, so no band's spins are split.", "Coordinates of k are in the reciprocal axes of the conventional cell.", "The remaining notes are on the crystal's structure and ground state.", "The gap in r²SCAN is typically 20 to 30% too narrow, by our tests."], "values": {"r²SCAN_gap_without_the_coupling_eV": 1.86, "r²SCAN_gap_with_the_coupling_eV": 1.86, "valence_top_at": "near k = (0.42, −0.04, 0.33)", "conduction_bottom_at": "Γ", "valence_spin_splitting_meV": 0, "valence_spin_splitting_coefficient_α_eV_Å": 0, "conduction_spin_splitting_meV": 0, "conduction_spin_splitting_coefficient_α_eV_Å": 0}, "structure": {"cell": {"a": 5.596, "b": 5.639, "c": 8.385, "alpha": 70.53, "beta": 81.18, "gamma": 67.37}, "sites": [["Mg", "2i", 0.2175, 0.3341, 0.2824], ["Mg", "2i", 0.2402, 0.5535, 0.9287], ["Mg", "2i", 0.2445, 0.9963, 0.0808], ["Mg", "2i", 0.2572, 0.7359, 0.5003], ["Zr", "2i", 0.2306, 0.1092, 0.7172], ["N", "2i", 0.0056, 0.0846, 0.3043], ["N", "2i", 0.0219, 0.3168, 0.8826], ["N", "2i", 0.3465, 0.3388, 0.4947], ["N", "2i", 0.4952, 0.8009, 0.8993]], "relaxed_in": "r²SCAN", "starting_structure": "a calculated one from the Materials Project"}, "ground_state": {"method": "r²SCAN", "program": "dft", "energy_above_hull_meV_per_atom": 115, "magnetic_order": "none"}, "notes_on_the_results": {"notes": ["Without the coupling, neither edge is a threefold level that lies clear of the other bands, so no split-off energy is given."]}, "run_times": {"this_property": ["r²SCAN+SOC single point with band energies (18 atoms, 48 k-points, with a search for the band edges over many further k-points): 14 s on 16 vCPUs (AMD EPYC)."]}}